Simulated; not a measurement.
{"material": "amorphous Zn₀.₉Ta₀.₁O₁.₁₅ on 4H-SiC", "family": "amorphous insulators on GaN and silicon carbide", "design": {"channel": "4H-SiC", "host": "Zn", "guest": "Ta", "share": 0.1, "nitrogen": 0}, "what": "one cell of amorphous Zn₀.₉Ta₀.₁O₁.₁₅", "formula": "Ta6Zn55O70", "method": "Quenched from the melt with the learned potential PET-MAD, which also gave the vibrations, and relaxed with its cell in r²SCAN (our DFT code). The gap with vibrations is from one snapshot, so its difference from the gap at rest is noisy. A gap is at Γ. It passes over one filled level for every 20 anions, and up to as many empty ones that are spread over fewer than ten atoms. The optical permittivity is from r²SCAN in VASP.", "check_against_measurements": {"summary": "Barriers for holes were compared with 18 photoemission values from three groups, mostly of simple oxides on GaN. A change of insulator within one group's values was 0.63 eV off, against 1.03 eV for predicting no change, but among the metal oxides alone it was hardly better than predicting no change. Barriers for electrons failed the same check (1.6 eV off, no better than no change), and oxynitrides, the interface's own dipole and the other properties are unchecked.", "properties": {"barrier for holes": {"bar": "missed, with an error in a change of 0.63 eV, where 0.5 was allowed and predicting no change gives 1.03", "least_change_taken_as_resolved": "0.65 eV"}}, "failed": {"barrier for electrons": "an error in a change of 1.63 eV, against a bar of 0.50 and 1.60 for predicting no change"}}, "known_limit": "Against 12 measured cases on GaN and SiC, ten of this method's conduction edges were within about 0.8 eV, as often high as low. MgO's was about 3 eV too low, and that of an oxide of Al and Ti 1.5 eV too high. So a change in the barrier for electrons between insulators was no better than predicting none.", "caveats": ["By our own rule, a cell is partly crystallised if its cations' strongest Bragg peak is over half a perfect crystal's. Glassy ones have 0.15 to 0.4 of it, and some lie between.", "The hybrid's gaps of these glasses can miss those of real films by about 2 eV either way. Silica's is 9.9 eV against a measured 8.9 (Afanas'ev and Stesmans, 2000), and MgO's barriers on GaN are 2.3 eV for holes and 0.1 for electrons, against a measured 1.2 and 2.8 (Supardan and colleagues, 2019)."], "quench_ps": 15.3, "partly_crystallised": false, "density_g_cm3": 5.586, "optical_permittivity_zz": 3.958, "gap_ev": {"r2scan": 1.821, "hse06": 3.051, "dielectric_dependent_pbe0": 3.805, "dielectric_dependent_pbe0_with_vibrations": 3.603}, "cations": {"Ta": {"anions_around": 5.667, "median_bond_angstrom": 1.962}, "Zn": {"anions_around": 3.927, "median_bond_angstrom": 1.971}}, "largest_force_left_ev_angstrom": 0.033, "structure_from_learned_potential": {"lattice_angstrom": [[12.008, 0.0, 0.0], [0.0, 12.008, 0.0], [0.0, 0.0, 12.008]], "sites_fractional": [["O", 0.5795, 0.7639, 0.3586], ["O", 0.3753, 0.0453, 0.2102], ["Ta", 0.5563, 0.6543, 0.7083], ["O", 0.8827, 0.8565, 0.003], ["O", 0.9934, 0.0943, 0.9934], ["Zn", 0.1105, 0.9569, 0.4719], ["O", 0.2518, 0.4177, 0.7957], ["Zn", 0.3171, 0.9442, 0.3263], ["O", 0.4181, 0.1753, 0.0058], ["Zn", 0.2005, 0.065, 0.6818], ["O", 0.3306, 0.8033, 0.2285], ["Zn", 0.9723, 0.229, 0.9123], ["O", 0.5848, 0.9234, 0.1504], ["Zn", 0.7283, 0.4897, 0.5646], ["O", 0.3188, 0.9702, 0.6234], ["Ta", 0.088, 0.7403, 0.7717], ["O", 0.6942, 0.0072, 0.3685], ["Zn", 0.1243, 0.0939, 0.0883], ["Zn", 0.7523, 0.9352, 0.0703], ["O", 0.755, 0.0936, 0.1064], ["Zn", 0.9911, 0.5289, 0.5913], ["Ta", 0.3901, 0.1924, 0.1569], ["Zn", 0.5874, 0.9779, 0.8644], ["Zn", 0.61, 0.7351, 0.9761], ["O", 0.2219, 0.2118, 0.1337], ["O", 0.0211, 0.1121, 0.2273], ["Zn", 0.5675, 0.9119, 0.4311], ["O", 0.7563, 0.5114, 0.9397], ["O", 0.9861, 0.8795, 0.3764], ["Zn", 0.111, 0.3265, 0.5616], ["Zn", 0.7928, 0.0983, 0.7532], ["O", 0.0003, 0.783, 0.6221], ["O", 0.804, 0.8373, 0.2165], ["O", 0.7759, 0.8073, 0.5082], ["O", 0.556, 0.6347, 0.8692], ["O", 0.8312, 0.136, 0.5894], ["Zn", 0.847, 0.7171, 0.6334], ["O", 0.4682, 0.0568, 0.8054], ["Zn", 0.5302, 0.5488, 0.1317], ["Zn", 0.2302, 0.26, 0.8022], ["Zn", 0.5284, 0.2022, 0.8833], ["Zn", 0.4448, 0.5454, 0.5305], ["O", 0.5104, 0.344, 0.8052], ["Zn", 0.0958, 0.5922, 0.0181], ["Zn", 0.4237, 0.7112, 0.3357], ["Zn", 0.6238, 0.3088, 0.1312], ["Zn", 0.0241, 0.558, 0.2755], ["O", 0.3564, 0.9007, 0.9847], ["O", 0.6395, 0.3205, 0.9758], ["O", 0.1797, 0.0164, 0.3437], ["O", 0.0518, 0.2487, 0.437], ["O", 0.6261, 0.6696, 0.1121], ["O", 0.4616, 0.2112, 0.5901], ["Zn", 0.6886, 0.6826, 0.441], ["Zn", 0.4907, 0.4171, 0.3132], ["Zn", 0.648, 0.7861, 0.2153], ["O", 0.2424, 0.4319, 0.5366], ["O", 0.2278, 0.763, 0.6917], ["O", 0.7106, 0.3328, 0.5891], ["O", 0.4146, 0.556, 0.7011], ["Zn", 0.143, 0.175, 0.3265], ["O", 0.9844, 0.5111, 0.931], ["Zn", 0.5728, 0.3176, 0.6593], ["O", 0.0551, 0.6872, 0.1541], ["Zn", 0.2162, 0.8355, 0.001], ["Zn", 0.8224, 0.8882, 0.3699], ["Zn", 0.0573, 0.9526, 0.2477], ["O", 0.2335, 0.2299, 0.6263], ["Zn", 0.2113, 0.5687, 0.4432], ["Zn", 0.9708, 0.9378, 0.6815], ["O", 0.6711, 0.1169, 0.8607], ["O", 0.8482, 0.5574, 0.6609], ["Ta", 0.342, 0.29, 0.5178], ["O", 0.855, 0.2354, 0.8075], ["O", 0.4626, 0.7735, 0.6545], ["O", 0.6371, 0.4999, 0.7392], ["O", 0.2103, 0.4871, 0.0608], ["O", 0.3886, 0.3476, 0.2019], ["O", 0.6282, 0.4362, 0.224], ["O", 0.1939, 0.8171, 0.476], ["O", 0.4298, 0.5657, 0.2577], ["Zn", 0.3864, 0.4573, 0.8591], ["O", 0.4829, 0.4795, 0.9877], ["Zn", 0.1997, 0.7192, 0.2181], ["Zn", 0.0755, 0.4385, 0.8136], ["Zn", 0.8826, 0.4471, 0.0451], ["Zn", 0.6987, 0.8853, 0.6345], ["O", 0.102, 0.5809, 0.7148], ["O", 0.5984, 0.9957, 0.5775], ["O", 0.0444, 0.5905, 0.4522], ["O", 0.9997, 0.3776, 0.6629], ["O", 0.0679, 0.8974, 0.8113], ["Ta", 0.3242, 0.8181, 0.5721], ["Zn", 0.0093, 0.9427, 0.9553], ["O", 0.9266, 0.7144, 0.8113], ["Zn", 0.9022, 0.1517, 0.1346], ["O", 0.344, 0.6602, 0.4825], ["O", 0.6904, 0.7453, 0.7182], ["Zn", 0.8145, 0.8241, 0.8555], ["O", 0.1174, 0.9245, 0.0939], ["O", 0.2996, 0.2243, 0.3898], ["O", 0.1502, 0.7146, 0.919], ["Zn", 0.8492, 0.3087, 0.6655], ["Zn", 0.7112, 0.0919, 0.5022], ["O", 0.7746, 0.5525, 0.4219], ["O", 0.672, 0.869, 0.9295], ["Zn", 0.179, 0.3371, 0.0422], ["O", 0.8997, 0.5038, 0.196], ["O", 0.8208, 0.9414, 0.7357], ["Zn", 0.9265, 0.7752, 0.136], ["O", 0.2242, 0.1074, 0.8321], ["O", 0.0622, 0.039, 0.5986], ["Zn", 0.46, 0.0537, 0.6443], ["Zn", 0.2553, 0.5334, 0.6792], ["Zn", 0.7587, 0.2053, 0.9639], ["Zn", 0.6398, 0.0608, 0.2217], ["Zn", 0.3411, 0.035, 0.9042], ["O", 0.1071, 0.3053, 0.9059], ["Zn", 0.9688, 0.152, 0.521], ["Zn", 0.4287, 0.9086, 0.1255], ["Zn", 0.2995, 0.4901, 0.1914], ["O", 0.4546, 0.3998, 0.4676], ["O", 0.1888, 0.5685, 0.2854], ["Zn", 0.8656, 0.5638, 0.8268], ["Ta", 0.6141, 0.4635, 0.8919], ["O", 0.5478, 0.193, 0.2074], ["O", 0.8746, 0.2877, 0.0463], ["O", 0.5955, 0.6026, 0.5574], ["Zn", 0.0393, 0.7508, 0.4667], ["O", 0.4096, 0.8826, 0.4414], ["Zn", 0.7671, 0.4959, 0.278]]}, "structure_after_r2scan": {"lattice_angstrom": [[12.079, -0.058, -0.21], [-0.058, 12.123, -0.019], [-0.21, -0.019, 11.782]], "sites_fractional": [["O", 0.5761, 0.7669, 0.3583], ["O", 0.3749, 0.0466, 0.2121], ["Ta", 0.558, 0.6561, 0.7095], ["O", 0.884, 0.8561, 0.0032], ["O", 0.9888, 0.0925, 0.9858], ["Zn", 0.1122, 0.9523, 0.4738], ["O", 0.2525, 0.4164, 0.7967], ["Zn", 0.3168, 0.9442, 0.326], ["O", 0.4216, 0.1752, 0.0051], ["Zn", 0.2007, 0.0617, 0.6834], ["O", 0.3277, 0.8025, 0.2265], ["Zn", 0.97, 0.2312, 0.9109], ["O", 0.5828, 0.9237, 0.1501], ["Zn", 0.7219, 0.4911, 0.5662], ["O", 0.3153, 0.9679, 0.6226], ["Ta", 0.0889, 0.74, 0.7719], ["O", 0.6942, 0.0057, 0.3696], ["Zn", 0.1243, 0.0958, 0.081], ["Zn", 0.7578, 0.937, 0.0706], ["O", 0.7557, 0.0927, 0.1077], ["Zn", 0.9856, 0.5287, 0.5876], ["Ta", 0.3903, 0.1923, 0.1576], ["Zn", 0.5869, 0.9794, 0.8666], ["Zn", 0.6137, 0.7378, 0.9819], ["O", 0.2255, 0.2119, 0.1241], ["O", 0.0272, 0.1093, 0.2229], ["Zn", 0.5665, 0.9131, 0.4304], ["O", 0.7613, 0.5078, 0.9397], ["O", 0.986, 0.8792, 0.3723], ["Zn", 0.1092, 0.3295, 0.5594], ["Zn", 0.794, 0.0998, 0.7557], ["O", 0.0003, 0.783, 0.6194], ["O", 0.8028, 0.8375, 0.2145], ["O", 0.7752, 0.809, 0.5092], ["O", 0.5677, 0.632, 0.872], ["O", 0.8334, 0.1403, 0.5887], ["Zn", 0.8476, 0.7161, 0.632], ["O", 0.4667, 0.057, 0.8058], ["Zn", 0.5313, 0.5492, 0.1362], ["Zn", 0.2276, 0.2601, 0.801], ["Zn", 0.5288, 0.2022, 0.8787], ["Zn", 0.4392, 0.5443, 0.5337], ["O", 0.5135, 0.3438, 0.8008], ["Zn", 0.0971, 0.5928, 0.0206], ["Zn", 0.4222, 0.7115, 0.337], ["Zn", 0.6183, 0.3101, 0.1351], ["Zn", 0.0254, 0.5569, 0.2756], ["O", 0.3563, 0.9012, 0.9814], ["O", 0.6416, 0.3215, 0.9791], ["O", 0.182, 0.015, 0.348], ["O", 0.0485, 0.2473, 0.434], ["O", 0.6324, 0.6655, 0.1174], ["O", 0.4577, 0.2064, 0.587], ["Zn", 0.6843, 0.684, 0.4409], ["Zn", 0.4944, 0.4171, 0.3209], ["Zn", 0.6466, 0.7891, 0.2161], ["O", 0.2421, 0.4311, 0.5369], ["O", 0.227, 0.7628, 0.692], ["O", 0.7059, 0.3336, 0.5807], ["O", 0.4137, 0.5582, 0.7057], ["Zn", 0.1423, 0.1718, 0.3298], ["O", 0.9866, 0.5085, 0.9319], ["Zn", 0.5701, 0.3195, 0.6509], ["O", 0.0521, 0.6874, 0.1571], ["Zn", 0.2172, 0.8384, 0.0025], ["Zn", 0.8227, 0.8898, 0.3712], ["Zn", 0.061, 0.9512, 0.2449], ["O", 0.2317, 0.2292, 0.6248], ["Zn", 0.21, 0.5679, 0.4454], ["Zn", 0.9705, 0.9359, 0.6806], ["O", 0.6711, 0.1163, 0.8599], ["O", 0.8476, 0.5584, 0.6604], ["Ta", 0.3384, 0.2881, 0.5185], ["O", 0.8478, 0.242, 0.8066], ["O", 0.462, 0.7735, 0.6595], ["O", 0.6358, 0.5001, 0.7357], ["O", 0.2131, 0.4885, 0.0587], ["O", 0.3917, 0.3466, 0.2043], ["O", 0.6273, 0.4356, 0.2311], ["O", 0.1928, 0.8125, 0.4708], ["O", 0.4327, 0.5649, 0.2622], ["Zn", 0.3902, 0.4561, 0.8571], ["O", 0.4886, 0.4793, 0.9876], ["Zn", 0.1984, 0.7166, 0.2224], ["Zn", 0.0747, 0.4395, 0.8118], ["Zn", 0.8852, 0.4434, 0.0454], ["Zn", 0.7003, 0.8867, 0.6349], ["O", 0.1019, 0.5812, 0.7149], ["O", 0.599, 0.9971, 0.5798], ["O", 0.0442, 0.5898, 0.4498], ["O", 0.9967, 0.3783, 0.6572], ["O", 0.0742, 0.8958, 0.8116], ["Ta", 0.323, 0.8157, 0.5735], ["Zn", 0.0081, 0.9411, 0.9527], ["O", 0.9279, 0.7158, 0.8103], ["Zn", 0.9044, 0.1497, 0.1334], ["O", 0.3423, 0.6607, 0.4836], ["O", 0.6924, 0.7477, 0.7205], ["Zn", 0.8117, 0.8222, 0.8537], ["O", 0.1203, 0.9281, 0.0913], ["O", 0.2952, 0.2265, 0.3846], ["O", 0.1514, 0.7136, 0.9227], ["Zn", 0.8465, 0.3078, 0.6583], ["Zn", 0.7091, 0.0934, 0.5041], ["O", 0.7723, 0.5581, 0.4251], ["O", 0.6721, 0.8699, 0.9299], ["Zn", 0.1819, 0.3399, 0.0381], ["O", 0.8984, 0.5025, 0.198], ["O", 0.8244, 0.9447, 0.7377], ["Zn", 0.9237, 0.7728, 0.1383], ["O", 0.2236, 0.1095, 0.835], ["O", 0.0604, 0.0364, 0.5973], ["Zn", 0.4582, 0.0504, 0.6411], ["Zn", 0.2538, 0.5349, 0.6827], ["Zn", 0.7578, 0.2089, 0.9645], ["Zn", 0.6396, 0.062, 0.2192], ["Zn", 0.3431, 0.0384, 0.9069], ["O", 0.1047, 0.3047, 0.8998], ["Zn", 0.9696, 0.1503, 0.5196], ["Zn", 0.4276, 0.9104, 0.1266], ["Zn", 0.3021, 0.4878, 0.1946], ["O", 0.4545, 0.3982, 0.4769], ["O", 0.1898, 0.5649, 0.2841], ["Zn", 0.8677, 0.5652, 0.8285], ["Ta", 0.6172, 0.463, 0.8918], ["O", 0.5485, 0.1932, 0.2128], ["O", 0.8796, 0.2859, 0.0478], ["O", 0.5904, 0.6056, 0.5559], ["Zn", 0.0378, 0.7489, 0.4627], ["O", 0.4096, 0.8815, 0.4447], ["Zn", 0.7681, 0.4994, 0.2786]]}, "run_times": ["r²SCAN and HSE06 on the channel's crystal in our DFT code (8 atoms): 8 s on 16 vCPUs (Intel Xeon).", "melt, quench and vibrations of the glass with PET-MAD, 6 runs (131 atoms): 2,982 to 3,126 s each on 4 vCPUs (AMD EPYC).", "r²SCAN relaxation of the glass in our DFT code, 6 runs (131 atoms): 144 to 1,215 s each on 16 vCPUs (AMD EPYC, Intel Xeon).", "levels of the glass in our DFT code, once with HSE06 and twice with dielectric-dependent PBE0, 6 runs (131 atoms): 438 to 1,562 s each on 16 vCPUs (AMD EPYC, Intel Xeon).", "melt and quench of the insulator on the channel with PET-MAD, 10 runs (303 atoms): 1,312 to 2,355 s each on 16 vCPUs (AMD EPYC).", "r²SCAN relaxation of the stack in our DFT code, 10 runs (399 atoms): 223 to 503 s each on 16 vCPUs (AMD EPYC, Intel Xeon)."]}